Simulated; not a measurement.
{"material": "amorphous SiO₂/largely crystalline HfO₂ with an oxide layer of 75% Yb and 25% In", "family": "dipole layers between amorphous silica and largely crystalline hafnia", "design": {"dopant": "Yb", "codopant": "In", "share": 25}, "added_cations_1e14_per_cm2": {"In": 1.81, "Yb": 5.44}, "method": "Learned potentials made this structure. NEP89 quenched the two films, and PET-MAD relaxed them, and then, with every mass set to 25 u, melted the middle of the stack at 5000 K, held it at 3200 K for 4.5 ps, cooled it to 1400 K in 9 ps and then to 100 K, and relaxed it. r²SCAN in VASP at 420 eV (PAW, Γ point, dipole correction) then relaxed it for up to 12 steps, towards 0.12 eV/Å. Atoms tagged 0 stayed where the potentials put them, and those tagged 2 moved as one body. A threshold shift is the vacuum step of a blank, which is the same stack with a layer of HfO₂, less this stack's. The learned potential is poor for open 4f shells, so it melted Lu in place of Yb, and only the DFT relaxation tells the two apart. There Yb is trivalent, with its 4f electrons held in the core, so their levels are left out of the gap. Our DFT code has no PAW file of Eu, Gd or Yb with 4f in the core, so VASP calculated these cells. The undoped ones are our DFT code's.", "check_against_measurements": "This method missed its check: for six elements, differences between mean shifts were 0.32 V off, where 0.25 was allowed and predicting no change gives 0.44. That supports a large change's direction, and not its size. The other quantities are unchecked. No measured shift was compared for In. No measured shift was compared for Yb.", "limits": "There is no silicon channel, gate metal or fixed charge, and the layer was put at the interface by hand. The potentials have no explicit long-range electrostatics. PET-MAD's energies favour large dipoles more than r²SCAN's do, so it probably exaggerates differences between layers. The slab's free faces can set its gap. The melt's height is fixed by an assumed volume for each oxide, which the added thickness mostly repeats.", "note": "This is one small glass. Its step scatters from glass to glass by 0.6 to 1.2 V, depending on the layer, so only the mean of many is a prediction. A state's shares are of its weight inside VASP's PAW spheres, and another division would give other shares.", "zero_of_the_shifts": "The blank only adds HfO₂ to HfO₂, which should shift nothing, yet its vacuum step lies 0.26 ± 0.05 V from that of the stack with no layer, for an unknown cause. So the zero of these shifts is unsure by about that much, and those from the blank were mostly more negative than the measured ones. This layer's mean shift is negative from the blank and positive from the stack with no layer, so the calculation doesn't show which way it moves a threshold.", "threshold_shift_of_all_cells_V": {"mean": -0.165, "standard_error": 0.072, "cells": 125, "mean_from_the_stack_with_no_layer": 0.103}, "r2SCAN": {"vacuum_step_hafnia_less_silica_eV": -0.978, "slab_gap_eV": 4.096, "highest_filled_state_shares": {"Si": 0.0, "O": 0.95, "Hf": 0.05, "Yb": 0.0, "In": 0.0}, "lowest_empty_state_shares": {"Si": 0.04, "O": 0.4, "Hf": 0.12, "Yb": 0.12, "In": 0.32}, "threshold_shift_V": -1.043, "largest_force_left_eV_per_angstrom": 0.186, "dopants": {"In": {"effective_coordination_number": 5.01, "oxygen_bond_angstrom": 2.138, "share_of_its_oxygens_on_Si": 0.56, "share_of_its_oxygens_on_Hf": 0.44}, "Yb": {"effective_coordination_number": 4.85, "oxygen_bond_angstrom": 2.166, "share_of_its_oxygens_on_Si": 0.58, "share_of_its_oxygens_on_Hf": 0.42}}, "Si_O_Si_bridges": 40, "oxygens_on_one_Si": 16, "O_O_bonds": 0}, "structure_from_the_learned_potentials": {"cell_angstrom": [10.5, 10.5, 29.0], "elements": "Si O O Si O O Si O O O O O O O O O O O Si Si O Si O O O O Si Si O O Si O O Si Si O Si O Si Si O O O O Si Si O O O O O O O Si Si O O O Si Si Si O O Si O O O Si O O O Si O Hf Hf O Hf O O O Hf O O Hf O O O O O O Hf Hf Hf O O O O Hf O Hf Hf O O Hf Hf O O Hf O Hf Hf O Hf O Hf O Hf O O O O O Hf O O Hf O O O Hf O O O O O O O O O O O Hf O Hf Yb Yb O In O O O O O O Yb O Yb O Yb O O In O Yb", "tags": "11011001011100100110111101100100010001010000011110010010001101101000101011122212211221222112121122221112122112222112111122112212112121122122111211111111111111111111", "positions_angstrom": [[3.933, 9.625, 11.456], [3.556, 6.814, 9.688], [6.627, 9.704, 5.4], [10.324, 3.752, 12.513], [7.516, 6.669, 12.021], [6.718, 4.893, 7.594], [4.509, 2.993, 8.307], [5.886, 2.919, 9.15], [7.6, 8.615, 7.692], [0.641, 0.67, 12.708], [6.562, 6.998, 9.518], [5.561, 2.355, 14.029], [5.556, 5.339, 5.256], [1.045, 4.351, 5.917], [4.067, 9.785, 9.869], [8.348, 3.036, 8.257], [1.243, 9.675, 5.531], [7.422, 4.674, 10.227], [0.493, 9.461, 16.234], [0.204, 8.68, 6.307], [4.52, 0.325, 12.331], [4.554, 1.926, 15.268], [2.367, 9.657, 11.893], [6.926, 8.746, 13.707], [4.457, 6.346, 7.376], [4.725, 3.033, 16.413], [3.889, 6.702, 11.237], [7.862, 9.688, 6.477], [9.864, 2.401, 6.22], [0.049, 5.392, 12.269], [4.021, 10.445, 8.416], [7.293, 3.114, 5.809], [2.915, 6.08, 5.283], [1.132, 3.27, 9.924], [3.371, 5.82, 8.439], [4.822, 3.277, 6.727], [7.117, 3.914, 8.837], [10.338, 3.115, 10.985], [1.555, 5.878, 6.173], [6.739, 6.021, 10.791], [3.652, 4.265, 8.856], [3.831, 10.454, 5.296], [1.917, 5.953, 7.754], [3.85, 1.557, 8.506], [6.113, 4.17, 6.255], [0.732, 9.749, 11.895], [8.996, 7.989, 9.731], [0.83, 7.327, 10.265], [3.015, 1.99, 14.69], [1.891, 1.73, 6.149], [5.171, 9.845, 7.435], [2.266, 2.377, 10.63], [8.015, 0.734, 6.965], [0.844, 2.901, 6.654], [1.121, 6.014, 11.188], [9.223, 9.119, 5.799], [2.683, 10.059, 7.581], [0.941, 3.118, 8.267], [0.017, 8.504, 9.465], [7.432, 8.367, 9.269], [2.395, 0.167, 6.094], [4.461, 8.113, 11.872], [4.567, 7.556, 15.065], [8.362, 2.306, 6.786], [0.294, 9.866, 10.318], [4.749, 7.971, 5.377], [0.517, 7.113, 5.916], [4.431, 6.442, 5.762], [7.016, 9.423, 10.367], [0.293, 8.938, 7.914], [1.444, 4.864, 10.115], [5.069, 9.499, 5.836], [0.189, 9.19, 17.872], [6.168, 2.429, 19.663], [8.298, 1.082, 17.104], [3.737, 9.275, 21.924], [4.855, 7.526, 22.213], [6.22, 0.523, 23.685], [2.238, 7.723, 19.803], [3.736, 5.78, 21.924], [4.852, 0.525, 22.21], [2.05, 9.805, 15.931], [9.002, 3.229, 13.355], [7.518, 9.269, 23.314], [3.737, 2.277, 21.922], [10.188, 7.616, 20.076], [8.988, 5.772, 21.925], [6.264, 2.269, 21.727], [8.662, 0.519, 23.736], [8.052, 3.259, 16.602], [8.99, 7.756, 18.439], [2.27, 9.273, 23.318], [1.071, 5.922, 19.662], [3.413, 4.027, 23.737], [1.668, 2.592, 17.581], [5.122, 4.061, 20.068], [8.662, 4.018, 23.734], [4.852, 4.028, 22.21], [8.667, 7.521, 23.742], [7.515, 2.268, 23.311], [3.894, 9.049, 16.145], [7.737, 1.202, 15.131], [4.801, 8.899, 17.957], [2.267, 2.276, 23.313], [3.746, 7.037, 18.664], [0.971, 4.026, 23.686], [8.989, 9.269, 21.924], [1.169, 9.48, 19.672], [5.33, 5.88, 17.988], [10.106, 7.521, 22.216], [10.102, 4.02, 22.211], [1.018, 9.264, 21.733], [7.518, 5.77, 23.314], [10.272, 0.439, 20.131], [6.199, 9.265, 19.411], [3.419, 7.528, 23.744], [0.849, 2.06, 19.354], [7.631, 3.867, 19.409], [7.881, 9.514, 18.073], [6.658, 1.387, 18.066], [6.266, 9.267, 21.729], [6.225, 7.521, 23.687], [1.64, 3.228, 15.74], [2.223, 0.554, 19.37], [6.221, 4.024, 23.685], [2.267, 5.776, 23.316], [2.779, 7.442, 16.951], [1.014, 2.269, 21.729], [7.496, 7.614, 19.765], [9.236, 4.228, 17.86], [6.265, 5.771, 21.728], [4.855, 0.31, 15.499], [1.015, 5.77, 21.731], [0.07, 4.073, 19.811], [9.629, 2.128, 18.212], [3.413, 0.527, 23.735], [8.987, 2.268, 21.921], [5.387, 0.51, 20.127], [0.976, 7.52, 23.692], [0.972, 0.525, 23.686], [6.29, 5.211, 14.724], [6.597, 5.683, 19.534], [5.086, 7.524, 20.121], [10.103, 0.52, 22.211], [4.687, 5.131, 16.122], [1.084, 6.339, 16.128], [8.062, 5.954, 18.002], [9.46, 1.042, 13.874], [5.207, 5.755, 11.498], [2.531, 6.303, 12.018], [2.63, 4.892, 15.559], [1.057, 3.19, 13.466], [2.672, 5.346, 18.77], [10.34, 8.668, 12.615], [2.517, 1.67, 12.564], [0.011, 4.362, 16.146], [5.941, 6.973, 13.584], [0.006, 6.196, 17.965], [8.289, 8.782, 12.042], [0.011, 8.055, 15.613], [10.066, 0.271, 15.828], [7.308, 3.415, 14.686], [8.128, 0.358, 12.517], [6.341, 0.273, 13.616]]}, "structure_after_r2SCAN": {"cell_angstrom": [10.5, 10.5, 29.0], "elements": "Si O O Si O O Si O O O O O O O O O O O Si Si O Si O O O O Si Si O O Si O O Si Si O Si O Si Si O O O O Si Si O O O O O O O Si Si O O O Si Si Si O O Si O O O Si O O O Si O Hf Hf O Hf O O O Hf O O Hf O O O O O O Hf Hf Hf O O O O Hf O Hf Hf O O Hf Hf O O Hf O Hf Hf O Hf O Hf O Hf O O O O O Hf O O Hf O O O Hf O O O O O O O O O O O Hf O Hf Yb Yb O In O O O O O O Yb O Yb O Yb O O In O Yb", "tags": "11011001011100100110111101100100010001010000011110010010001101101000101011122212211221222112121122221112122112222112111122112212112121122122111211111111111111111111", "positions_angstrom": [[3.926, 9.724, 11.452], [3.582, 6.841, 9.662], [6.627, 9.704, 5.4], [10.15, 4.046, 12.347], [7.521, 6.902, 11.973], [6.718, 4.893, 7.594], [4.509, 2.993, 8.307], [5.884, 2.926, 9.158], [7.6, 8.615, 7.692], [0.652, 0.795, 12.648], [6.57, 7.058, 9.5], [5.53, 2.819, 13.765], [5.556, 5.339, 5.256], [1.045, 4.351, 5.917], [4.045, 9.808, 9.865], [8.348, 3.036, 8.257], [1.243, 9.675, 5.531], [7.408, 4.737, 10.213], [0.525, 10.166, 15.995], [0.204, 8.68, 6.307], [4.494, 0.465, 12.291], [4.545, 2.499, 15.054], [2.372, 9.724, 11.907], [6.937, 9.189, 13.582], [4.457, 6.346, 7.376], [4.823, 3.582, 16.209], [3.929, 6.771, 11.209], [7.862, 9.688, 6.477], [9.864, 2.401, 6.22], [0.031, 5.632, 12.148], [4.021, 10.445, 8.416], [7.293, 3.114, 5.809], [2.915, 6.08, 5.283], [1.099, 3.37, 9.897], [3.371, 5.82, 8.439], [4.822, 3.277, 6.727], [7.117, 3.914, 8.837], [10.241, 3.323, 10.87], [1.555, 5.878, 6.173], [6.771, 6.112, 10.796], [3.652, 4.265, 8.856], [3.831, 10.454, 5.296], [1.917, 5.953, 7.754], [3.85, 1.557, 8.506], [6.113, 4.17, 6.255], [0.743, 9.867, 11.875], [8.993, 8.132, 9.77], [0.898, 7.443, 10.177], [2.999, 2.637, 14.509], [1.891, 1.73, 6.149], [5.171, 9.845, 7.435], [2.187, 2.47, 10.663], [8.015, 0.734, 6.965], [0.844, 2.901, 6.654], [1.168, 6.151, 11.101], [9.223, 9.119, 5.799], [2.683, 10.059, 7.581], [0.941, 3.118, 8.267], [0.017, 8.604, 9.467], [7.42, 8.432, 9.27], [2.395, 0.167, 6.094], [4.47, 8.208, 11.832], [4.5, 8.092, 14.836], [8.362, 2.306, 6.786], [0.312, 9.982, 10.289], [4.749, 7.971, 5.377], [0.517, 7.113, 5.916], [4.431, 6.442, 5.762], [6.964, 9.536, 10.305], [0.293, 8.938, 7.914], [1.478, 4.954, 10.075], [5.069, 9.499, 5.836], [0.328, 9.969, 17.634], [6.21, 3.188, 19.374], [8.421, 1.745, 16.899], [3.849, 10.084, 21.609], [4.966, 8.336, 21.898], [6.331, 1.333, 23.37], [2.321, 8.493, 19.521], [3.847, 6.589, 21.61], [4.964, 1.335, 21.895], [2.064, 10.376, 15.516], [8.736, 3.702, 13.066], [7.63, 10.078, 22.999], [3.849, 3.087, 21.608], [10.273, 8.388, 19.76], [9.099, 6.582, 21.61], [6.375, 3.079, 21.412], [8.774, 1.329, 23.421], [8.11, 3.874, 16.379], [9.105, 8.495, 18.102], [2.381, 10.083, 23.003], [1.155, 6.696, 19.357], [3.525, 4.836, 23.422], [1.702, 3.368, 17.309], [5.209, 4.855, 19.776], [8.774, 4.827, 23.42], [4.964, 4.837, 21.896], [8.779, 8.33, 23.427], [7.626, 3.078, 22.996], [3.892, 9.617, 15.865], [7.733, 1.731, 14.964], [4.869, 9.604, 17.644], [2.378, 3.085, 22.998], [3.835, 7.793, 18.428], [1.082, 4.835, 23.372], [9.1, 10.078, 21.609], [1.292, 10.268, 19.399], [5.401, 6.632, 17.731], [10.218, 8.33, 21.901], [10.214, 4.83, 21.896], [1.129, 10.074, 21.418], [7.629, 6.579, 22.999], [10.384, 1.22, 19.836], [6.288, 10.078, 19.062], [3.53, 8.337, 23.429], [0.936, 2.842, 19.097], [7.678, 4.614, 19.1], [8.022, 10.241, 17.718], [6.815, 1.981, 17.935], [6.377, 10.076, 21.414], [6.337, 8.33, 23.372], [1.515, 3.857, 15.462], [2.312, 1.347, 19.06], [6.332, 4.833, 23.37], [2.378, 6.585, 23.002], [2.774, 8.099, 16.73], [1.125, 3.079, 21.414], [7.567, 8.41, 19.385], [9.271, 4.929, 17.599], [6.376, 6.58, 21.414], [4.814, 0.878, 15.268], [1.127, 6.579, 21.416], [0.142, 4.86, 19.544], [9.721, 2.877, 17.973], [3.524, 1.336, 23.42], [9.098, 3.078, 21.606], [5.397, 1.283, 19.84], [1.087, 8.33, 23.377], [1.083, 1.335, 23.371], [6.145, 5.695, 14.648], [6.698, 6.466, 19.233], [5.188, 8.346, 19.824], [10.214, 1.329, 21.896], [4.566, 5.687, 16.022], [1.074, 7.03, 15.821], [8.16, 6.68, 17.728], [9.489, 1.604, 13.66], [5.243, 5.846, 11.496], [2.556, 6.393, 11.976], [2.566, 5.487, 15.285], [0.726, 3.32, 13.406], [2.788, 6.087, 18.544], [10.355, 8.753, 12.543], [2.52, 1.778, 12.568], [-0.028, 5.081, 15.848], [5.934, 7.423, 13.479], [0.095, 6.908, 17.675], [8.312, 9.096, 11.969], [-0.131, 8.769, 15.511], [10.188, 1.041, 15.627], [7.191, 3.933, 14.534], [8.202, 0.68, 12.379], [6.396, 0.726, 13.477]]}, "run_times": ["melt and quench of 2 cells with the learned potential PET-MAD, 64 runs (164 atoms): 4,088 to 6,541 s each on 4 vCPUs (AMD EPYC).", "r²SCAN relaxation in VASP, 127 runs (164 atoms): 902 to 9,894 s each on 16 vCPUs (AMD EPYC, Intel Xeon).", "HSE06 single point in VASP, 4 runs (164 atoms): 1,234 to 2,274 s each on 16 vCPUs (AMD EPYC).", "r²SCAN relaxation in VASP, with no result as it passed its time limit: 24,004 s on 16 vCPUs (AMD EPYC)."]}